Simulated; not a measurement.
{"formula": "CdInAsS", "space_group": "R3m", "property": "point defect", "of": {"defect": "interstitial H"}, "method": {"name": "r²SCAN+rVV10 supercell at one k-point, searched from several starting structures in PBEsol, corrected for its size, and set against HSE06's band edges", "program": "VASP 6.6.1, with our DFT code for the band edges and the permittivity, and pydefect 0.10.1 for the correction", "known_error": "Hydrogen's levels were 0.07 eV from measured ones on average in eight semiconductors; formation energies were 0.5 eV off for Schottky and Frenkel pairs, nearly all in halides, and a like calculation of neutral oxygen vacancies was 0.8 eV off."}, "notes": ["Charges from +1 to −1 were calculated, in a supercell of 48 atoms whose images lie 11.2 Å apart. There, at one mean-value k-point, away from Γ, VASP relaxed twelve defect structures with PBEsol, and then, with r²SCAN+rVV10, the best at each charge that the defect held. A relaxation stops, often at its first step in the second functional, once it is predicted to gain under 4 meV more in the first or 8 meV in the second, and that gain is counted. One that runs out of steps may have up to 50 meV left. The size correction (after Kumagai and Oba) uses a static permittivity of 11.4 to 12.4 by axis.", "H₂ is taken as no richer than at 1000 K and 1 bar, and all else is at 0 K. Steam and hydrogen's other gaseous compounds are counted only as solids at 0 K, so in a crystal that hydrogen reduces easily the true formation energy is higher.", "Only its likeliest places were calculated, so a lower one may have been missed. Only the nearest neighbours are listed, so longer bonds may be left out."], "caution": "The crystal's structure or ground state is in some doubt; see the notes after the results.", "structure": {"cell": {"a": 4.232, "c": 20.628}, "sites": [["Cd", "3a", 0, 0, 0], ["In", "3a", 0, 0, 0.4981], ["As", "3a", 0, 0, 0.8733], ["S", "3a", 0, 0, 0.3753]], "relaxed_in": "r²SCAN+rVV10", "starting_structure": "a calculated one, made by putting other elements into a structure from the Materials Project or the Crystallography Open Database and relaxing it with the learned potential PET-OMat"}, "values": {"host_band_gap_eV": 0.91, "stable_charges": [1, 0], "transition_levels": [{"charges": "+1/0", "above_valence_band_eV": 0.91, "below_conduction_band_eV": 0.01, "kind": "shallow donor"}], "formation_energy_with_fermi_level_at_valence_band_top_eV": {"+1": 0.88, "0": 1.79, "-1": 2.93}, "formation_energy_with_fermi_level_in_mid_gap_eV": 1.34, "growth_for_these_energies": {"favours_the_defect": "most", "chemical_potentials_from_elements_at_0_K_eV": {"H": -0.71}, "in_equilibrium_with": ["H₂ gas at 1000 K and 1 bar"]}}, "ground_state": {"method": "r²SCAN+rVV10", "program": "our DFT code", "energy_above_hull_meV_per_atom": 20, "magnetic_order": "none"}, "notes_on_the_results": {"notes": ["Aligned by the mean electrostatic potential, HSE06's valence-band top lies 0.19 eV below r²SCAN+rVV10's, and its conduction-band bottom 0.21 eV above r²SCAN+rVV10's, whose gap is 0.52 eV with the supercell's settings. Unless it is said below, a deep level stays put while those edges move, so its depth changes by that edge's shift.", "The level (+1/0) is shallow: no deeper state of its electron was found by a search that began in PBEsol, and a hydrogen-like model with a calculated band mass of 0.089 free-electron masses binds it by under 0.01 eV. No negative state was found to be stable in the gap (though the crossing (+1/−1) lies only 0.11 eV inside the conduction band).", "At a charge of +1, it has 1 As at 1.54 Å.", "At a charge of −1 it or the atoms near it can rearrange, but the best such structure that was found misses being stable by 0.23 eV where it comes nearest: it has 1 Cd at 1.96 Å and 1 In at 2.11 Å.", "The remaining notes are on the crystal's structure and ground state.", "At its size, the gap in r²SCAN+rVV10 is typically 20 to 40% too narrow, by our tests, and can be under half the real one."]}, "run_times": {"this_property": ["Our DFT code, r²SCAN single point, 2 runs (4 atoms): 3 s (108 k-points) and 4 s (392 k-points) on 4 vCPUs.", "Our DFT code, r²SCAN single point with band energies, 4 runs (4 atoms, 242 k-points): from 5 s (bands at 19 k-points) to 9 s (bands at 150 k-points) on 4 vCPUs (Intel Xeon), summing to 28 s.", "Our DFT code, HSE06 single point with band energies (4 atoms, 196 k-points, bands at 1 k-point): 35 s on 16 vCPUs (AMD EPYC).", "Our DFT code, r²SCAN single point with band energies (4 atoms, 196 k-points, bands at 4 k-points): 7 s on 4 vCPUs (AMD EPYC).", "Our DFT code, r²SCAN DFPT Γ-point phonons, permittivity and Born charges with their ground state (4 atoms, 392 k-points, further k-points of its own for the field's response): 40 s on 16 vCPUs (AMD EPYC).", "pydefect, finite-size charge corrections, 12 runs: 2 to 3 s each on 4 vCPUs (AMD EPYC), summing to 25 s.", "Its runs, timed or not, include those on the perfect crystal, and any on an element, but not those behind its hull of competing phases."]}}